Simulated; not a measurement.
{"formula": "CuPt2S4", "space_group": "P2/m", "property": "lattice thermal conductivity", "of": {"temperature_K": 600}, "method": {"name": "the phonons' Boltzmann equation with three-phonon, four-phonon and isotope scattering, and wave-like tunnelling between branches, on forces from r²SCAN", "program": "The DFT code, phono3py 4.13 and FourPhonon 1.3, with our own scripts for the force constants", "known_error": "In our test of r²SCAN near 300 K on 44 crystals that are bonded in three dimensions, it lay typically 13% above single crystals' measured values and 50% above polycrystals', and one in ten was off by a factor of 2."}, "notes": ["The crystal is taken as perfectly ordered, and any mixing of its elements on one kind of site, as in a solid solution, would usually lower the conductivity, and greatly if their masses differ widely.", "The conductivity is a mean over directions, for the perfect lattice as it is at 0 K, whether or not that survives to this temperature.", "The force constants were fitted to the forces in 100 randomly displaced supercells, with Born charges found by perturbation theory with r²SCAN.", "The strongest bonds set the cubic forces' share, which says little of a loosely held atom.", "The carriers' medians are weighted by the heat that each mode carries, and that of the free path needn't be the product of the other two. These medians follow whichever modes still carry the heat, so more scattering can raise them.", "Branches are counted from the lowest at each wavevector.", "The phonons' mesh has 567 wavevectors, and a listed mode's share of the heat is that of all its equivalent wavevectors together. The modes nearest Γ also stand for the longer waves that the mesh misses, so their shares, and those of the lowest frequencies, depend on the mesh. The four-phonon rates are sampled at random, so the lifetime and share of a mode that is scattered mostly that way can be far off.", "Tunnelling between branches is in the conductivity, and is left out of the shares of the heat and of the medians.", "The grains' walls are taken to scatter every phonon. The values by axis within one grain have the bulk crystal's tunnelling.", "An element's sites are numbered in the order in which the structure lists them.", "Wavevectors q are in the reciprocal axes of the conventional cell.", "The values leave out spin–orbit coupling.", "The remaining notes are on the crystal's structure and ground state.", "r²SCAN puts Cu's and Ag's filled d levels too high, so such a compound's gap is typically 0.6 to 1.1 eV too narrow, and can close."], "structure": {"cell": {"a": 6.23, "b": 6.931, "c": 6.417, "beta": 115.22}, "sites": [["Cu", "2m", 0.1612, 0, 0.3577], ["Pt", "1b", 0, 0.5, 0], ["Pt", "1h", 0.5, 0.5, 0.5], ["Pt", "2j", 0.5, 0.2484, 0], ["S", "2m", 0.2468, 0, 0.755], ["S", "2n", 0.2366, 0.5, 0.783], ["S", "4o", 0.2834, 0.2676, 0.2308]], "relaxed_in": "r²SCAN", "starting_structure": "a calculated one from the Materials Project"}, "values": {"conductivity_W_per_m_K": 4.6, "conductivity_by_axis_W_per_m_K": {"a": 5.0, "b": 4.9, "c": 3.6}, "principal_conductivities_W_per_m_K": [3.6, 4.9, 5.2], "isotopically_pure_conductivity_W_per_m_K": 4.6, "conductivity_in_100_nm_grains_W_per_m_K": 2.8, "conductivity_by_axis_within_one_100_nm_grain_W_per_m_K": {"a": 3.1, "b": 3.0, "c": 2.3}, "frequency_below_which_heat_is_carried_in_100_nm_grains_cm-1": {"50%": 55, "90%": 119}, "percent_of_heat_by_the_lowest_three_branches_in_100_nm_grains": 74, "lattice_thermal_diffusivity_mm2_per_s": 2.1, "isochoric_heat_capacity_MJ_per_m3_K": 2.24, "heat_carriers": {"median_free_path_nm": 58, "median_speed_km_per_s": 2.4, "median_lifetime_ps": 22, "percent_of_heat_capacity_that_carries_half_the_heat": 0.73}, "frequency_below_which_heat_is_carried_cm-1": {"50%": 44, "90%": 97}, "percent_of_heat_by_frequency_cm-1": {"0 to 20": 13, "20 to 40": 31, "40 to 60": 30, "60 to 80": 11, "80 to 100": 6, "100 to 120": 4, "120 to 140": 2, "over 140": 4}, "percent_of_heat_by_branch": {"1": 31, "2": 37, "3": 16, "4": 2, "5": 3, "6": 2, "7 to 42": 10}, "modes_that_carry_the_most_heat": [{"branch": 2, "at": "q = (1/9, 1/7, −1/9)", "equivalent_wavevectors": 4, "frequency_cm-1": 26, "speed_km_per_s": 2.7, "lifetime_ps": 80, "percent_of_heat": 2.4}, {"branch": 2, "at": "q = (1/9, 0, 0)", "equivalent_wavevectors": 2, "frequency_cm-1": 17, "speed_km_per_s": 2.6, "lifetime_ps": 150, "percent_of_heat": 2.3}, {"branch": 2, "at": "q = (1/9, 1/7, 0)", "equivalent_wavevectors": 4, "frequency_cm-1": 25, "speed_km_per_s": 2.7, "lifetime_ps": 71, "percent_of_heat": 2.1}, {"branch": 2, "at": "q = (0, 1/7, 0)", "equivalent_wavevectors": 2, "frequency_cm-1": 18, "speed_km_per_s": 2.6, "lifetime_ps": 110, "percent_of_heat": 2.0}, {"branch": 3, "at": "q = (1/9, 1/7, 0)", "equivalent_wavevectors": 4, "frequency_cm-1": 44, "speed_km_per_s": 4.4, "lifetime_ps": 24, "percent_of_heat": 1.9}, {"branch": 2, "at": "q = (0, 1/7, 1/9)", "equivalent_wavevectors": 4, "frequency_cm-1": 24, "speed_km_per_s": 2.6, "lifetime_ps": 68, "percent_of_heat": 1.9}, {"branch": 1, "at": "q = (1/9, 0, 0)", "equivalent_wavevectors": 2, "frequency_cm-1": 16, "speed_km_per_s": 2.5, "lifetime_ps": 130, "percent_of_heat": 1.8}, {"branch": 1, "at": "q = (1/9, 1/7, 0)", "equivalent_wavevectors": 4, "frequency_cm-1": 23, "speed_km_per_s": 2.5, "lifetime_ps": 64, "percent_of_heat": 1.7}], "heat_capacity_weighted_anharmonic_linewidth_percent_of_frequency": 2.7, "cubic_forces_at_classical_thermal_displacements_percent_of_harmonic": 20, "four_phonon_percent_of_heat_carrying_phonons_scattering": 16, "tunnelling_percent_of_conductivity": 5}, "ground_state": {"method": "r²SCAN", "program": "dft", "energy_above_hull_meV_per_atom": 0, "magnetic_order": "none"}, "notes_on_the_results": {"notes": ["The direction of the lowest principal value lies 3° from c.", "The conductivity would be 29% higher without four-phonon scattering, and unchanged in the relaxation-time approximation.", "Our own correction for the longest sound waves, which phono3py's mesh samples poorly, gives 14% of the conductivity.", "Tunnelling isn't calculated again for the mean values without four-phonon scattering, with one isotope of each element and in grains, but is held at 0.22 W/(m K).", "By the fitted force constants, the lowest optical mode at Γ is 75 cm⁻¹, with 96% of its kinetic energy on Cu; and the lowest mode of the waves that double the cell, at q = (0, 0, 1/2), is 45 cm⁻¹, moving the atoms mostly along a, with 69% of its kinetic energy on Pt (44% on Pt3 and 25% on Pt1) and 23% on S (12% on S3).", "A separate calculation of its harmonic spectrum, by frozen waves, found no imaginary mode at its own wavevectors."]}, "run_times": {"this_property": ["Drawing of randomly displaced supercells: 2 s on 4 vCPUs (AMD EPYC).", "r²SCAN single point, 11 runs: from 3 s (56 atoms, 24 k-points) to 4 s (70 atoms, 24 k-points) on one H100 GPU, summing to 41 s.", "r²SCAN single point, 33 runs: from 16 s (42 atoms, 24 k-points) to 1.7 min (70 atoms, 48 k-points) on 16 vCPUs, summing to 21 min.", "r²SCAN single point, 60 runs: from 38 s (42 atoms, 24 k-points) to 5.7 min (56 atoms, 18 k-points) on 4 vCPUs, summing to 2.1 h.", "r²SCAN DFPT permittivity and Born charges with their ground state (14 atoms, 168 k-points, further k-points of its own for the field's response): 3.0 min on 16 vCPUs (AMD EPYC).", "phono3py and FourPhonon, phonon Boltzmann transport with three-phonon scattering and randomly sampled four-phonon processes, after a fit of force constants to given forces (14 atoms, 567 three-phonon q-points): 5.3 min on 16 vCPUs (Intel Xeon).", "Together these used 16 vCPU-hours and 41 s of an H100."]}}